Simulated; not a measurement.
{"formula": "C16H10O2S", "space_group": "P-1", "property": "relaxed structure and formation energy", "method": {"name": "r²SCAN+rVV10", "program": "dft", "known_error": "On molecular and organic crystals with hydrogen in our tests, none with a Hubbard U, it put 14 formation energies 0.1 eV per atom below their measured enthalpies, and made volumes 5% too small, on average. Its competing phases and elements may have used any of our builds. Put on one zero, their energies agreed within 0.13 meV per atom in nine of ten, but about one magnetic run in fifty ended in another state."}, "notes": ["The hull is built from a list of measured and predicted phases of these elements, in the same method. Most of those were relaxed by a learned potential and then loosely by DFT, which in a few left the potential's cell as it was.", "The formation energy leaves out zero-point energy, which matters with so much hydrogen.", "The cohesive energy is relative to free atoms, and not to free molecules.", "An organic compound can lie far above the hull and still keep, since its bonds change only over high barriers.", "The groups are judged by their atoms' distances, and leave out bonds to metals.", "A label such as C1 counts that element's sites, in the structure's order.", "The formation energy is relative to graphite, H₂ molecules, O₂ molecules and orthorhombic S₈.", "Our list of phases has no other structure of this formula, so none was compared."], "caution": "Some of these results are doubtful; see the notes after them.", "structure": {"cell": {"a": 7.609, "b": 8.244, "c": 9.839, "alpha": 74.84, "beta": 91.44, "gamma": 86.02}, "sites": [["C", "2i", 0.0124, 0.3021, 0.1271], ["C", "2i", 0.0782, 0.2292, 0.9109], ["C", "2i", 0.1003, 0.7477, 0.1301], ["C", "2i", 0.1341, 0.2539, 0.0391], ["C", "2i", 0.1539, 0.3151, 0.5319], ["C", "2i", 0.1657, 0.6738, 0.9153], ["C", "2i", 0.1811, 0.16, 0.5027], ["C", "2i", 0.2229, 0.6976, 0.044], ["C", "2i", 0.2575, 0.4446, 0.4702], ["C", "2i", 0.3119, 0.1332, 0.4123], ["C", "2i", 0.3316, 0.9697, 0.3785], ["C", "2i", 0.3881, 0.4198, 0.3796], ["C", "2i", 0.4161, 0.9187, 0.7746], ["C", "2i", 0.4185, 0.2641, 0.35], ["C", "2i", 0.4423, 0.7675, 0.7429], ["C", "2i", 0.4777, 0.9437, 0.2792], ["H", "2i", 0.0544, 0.3241, 0.2263], ["H", "2i", 0.0525, 0.3353, 0.6022], ["H", "2i", 0.1015, 0.0576, 0.549], ["H", "2i", 0.1464, 0.767, 0.2295], ["H", "2i", 0.1755, 0.1952, 0.8423], ["H", "2i", 0.2735, 0.2378, 0.0696], ["H", "2i", 0.2384, 0.5671, 0.4913], ["H", "2i", 0.3134, 0.9397, 0.8436], ["H", "2i", 0.3616, 0.6782, 0.0764], ["H", "2i", 0.464, 0.525, 0.3327], ["O", "2i", 0.2359, 0.8572, 0.4246], ["O", "2i", 0.4982, 0.8075, 0.2504], ["S", "2i", 0.3162, 0.598, 0.8077]], "relaxed_in": "r²SCAN+rVV10", "before_relaxation": {"source": "a measured one from the Crystallography Open Database", "space_group": "P-1", "cell": {"a": 7.757, "b": 8.335, "c": 10.197, "alpha": 75.16, "beta": 89.96, "gamma": 86.09}, "sites": [["C", "2i", 0.0031, 0.2916, 0.1257], ["C", "2i", 0.0736, 0.2301, 0.9151], ["C", "2i", 0.0977, 0.7392, 0.1259], ["C", "2i", 0.1235, 0.2451, 0.04], ["C", "2i", 0.1609, 0.3103, 0.5256], ["C", "2i", 0.1673, 0.6759, 0.9159], ["C", "2i", 0.1873, 0.1578, 0.4967], ["C", "2i", 0.2178, 0.6911, 0.042], ["C", "2i", 0.2625, 0.4375, 0.4654], ["C", "2i", 0.3151, 0.1309, 0.408], ["C", "2i", 0.3349, 0.9682, 0.3742], ["C", "2i", 0.3908, 0.4134, 0.3771], ["C", "2i", 0.4167, 0.92, 0.7768], ["C", "2i", 0.4205, 0.2595, 0.3469], ["C", "2i", 0.4419, 0.7716, 0.7459], ["C", "2i", 0.4784, 0.9438, 0.276], ["H", "2i", 0.037, 0.3008, 0.2108], ["H", "2i", 0.0751, 0.3273, 0.5853], ["H", "2i", 0.1186, 0.0721, 0.5371], ["H", "2i", 0.1317, 0.751, 0.2101], ["H", "2i", 0.1553, 0.1991, 0.8578], ["H", "2i", 0.239, 0.2239, 0.0672], ["H", "2i", 0.2444, 0.5406, 0.4845], ["H", "2i", 0.3275, 0.9341, 0.8347], ["H", "2i", 0.3331, 0.6688, 0.0699], ["H", "2i", 0.4581, 0.5005, 0.3372], ["O", "2i", 0.241, 0.8567, 0.4188], ["O", "2i", 0.498, 0.81, 0.2472], ["S", "2i", 0.3175, 0.6016, 0.8098]]}}, "values": {"formation_energy_eV_per_atom": -0.054, "energy_above_hull_meV_per_atom": 233, "cohesive_energy_eV_per_atom": 5.42, "band_gap_eV": 1.67, "gap_is_direct": true, "least_direct_gap_eV": 1.67, "density_g_per_cm3": 1.49, "volume_Å3_per_atom": 10.24, "magnetic_order": "none", "covalent_groups_of_non_metals_per_formula_unit": {"C16H10O2S": 1}, "dimensions_of_bonding": 0, "is_polar": false, "nearest_neighbours_Å": {"C–H": 1.08, "C–O": 1.22, "C–C": 1.37, "C–S": 1.74}, "neighbours": {"C1, C2, C3, C4, C5, C7, C8, C9, C12 and C13": "1 H at 1.08 Å and 2 C at 1.37 to 1.43 Å (C–C–C 119 to 123°)", "C6 and C15": "2 C at 1.37 to 1.47 Å (121 to 122° apart) and 1 S at 1.74 to 1.77 Å", "C10 and C14": "3 C at 1.39 to 1.47 Å", "C11 and C16": "1 O at 1.22 to 1.23 Å and 2 C at 1.43 to 1.54 Å", "H1, H2, H3, H4, H5, H6, H7, H8, H9 and H10": "1 C at 1.08 Å", "O1 and O2": "1 C at 1.22 to 1.23 Å", "S": "2 C at 1.74 and 1.77 Å (104° apart)"}, "lowest_mixture_of_other_formulas": [{"formula": "C", "share_of_atoms": 0.5}, {"formula": "CH4", "space_group": "I-43m", "share_of_atoms": 0.259, "formation_energy_eV_per_atom": -0.258, "structure_is_from": "the Materials Project"}, {"formula": "H2O", "space_group": "R-3", "share_of_atoms": 0.207, "formation_energy_eV_per_atom": -1.067, "structure_is_from": "the Materials Project"}, {"formula": "S", "share_of_atoms": 0.035}], "energy_above_that_mixture_meV_per_atom": 233}, "measured": ["Measured at an unlisted temperature: a = 7.757 Å, b = 8.335 Å, c = 10.197 Å, α = 75.16°, β = 89.96° and γ = 86.09° (Jali et al., CrystEngComm, 2011; COD 7205469). The relaxed volume is 6.6% smaller. In the measured cell, the relaxed fractional coordinates put every atom but H within 0.13 Å of its measured place, and every H within 0.32 Å. A measured place of H is often rough, above all where it was found with X-rays, which hardly see H and put it too near the atom that it is bonded to."], "notes_on_the_results": {"notes": ["DFT reaches this structure both by itself and after a learned potential has taken the relaxation's first steps. No distortion of lower symmetry was looked for, except any that an order of spins or orbitals brings, so the crystal may be unstable against one.", "Its volume ends 7% smaller than in the measured structure from which it began. The calculation leaves out thermal and zero-point expansion.", "The strongest bonds, judged by their lengths, form separate C₁₆H₁₀O₂S groups, and the shortest contact between those is H–H at 2.20 Å. Between atoms other than H it is C–O at 3.22 Å.", "No moments survive from a start with parallel spins.", "The band gap is direct, at the zone-boundary point k = (0, 0, 0.5). The conduction bands are as low at a point near k = (0.21, −0.22, 0.28), to within 0.01 eV. Here k is in the reciprocal axes of the conventional cell.", "In our tests on crystals of molecules, so narrow a gap in r²SCAN+rVV10 was typically 25 to 40% narrower than HSE06's, which may itself be too narrow."]}, "run_times": {"relaxation_and_ground_state": ["The learned potential PET-MAD, first guess at the structure, which DFT may not use (58 atoms): 57 s on 4 vCPUs (AMD EPYC).", "r²SCAN+rVV10 single point, 2 runs (58 atoms, 18 k-points, spin-polarised): 15 to 17 s each on 16 vCPUs (AMD EPYC).", "r²SCAN+rVV10 relaxation, 4 runs (58 atoms): from 10 s (18 k-points, 2 steps) to 37 s (72 k-points, 2 steps) on 16 vCPUs, summing to 91 s.", "r²SCAN+rVV10 single point with band energies, 2 runs (58 atoms, 18 k-points): 16 s (bands at 46 k-points) and 21 s (bands at 79 k-points) on 16 vCPUs.", "Together these used 46 vCPU-minutes."]}}